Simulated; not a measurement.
{"formula": "LiNb10O18", "space_group": "P2_1/c", "property": "band gap", "method": {"name": "HSE06, without phonons or spin–orbit coupling", "program": "dft", "known_error": "In our tests HSE06 gave no result for about one crystal in 500."}, "caution": "The crystal's structure or ground state is in some doubt; see the notes after the results.", "structure": {"cell": {"a": 7.895, "b": 9.393, "c": 10.229, "beta": 110.25}, "sites": [["Li", "2a", 0, 0, 0], ["Nb", "4e", 0.0065, 0.1154, 0.6704], ["Nb", "4e", 0.1762, 0.6259, 0.1252], ["Nb", "4e", 0.1979, 0.1251, 0.4823], ["Nb", "4e", 0.3927, 0.1104, 0.2695], ["Nb", "4e", 0.3856, 0.6388, 0.4414], ["O", "4e", 0.0118, 0.2391, 0.85], ["O", "4e", 0.1913, 0.7449, 0.4637], ["O", "4e", 0.2012, 0.0021, 0.3001], ["O", "4e", 0.1947, 0.5145, 0.3062], ["O", "4e", 0.2038, 0.2461, 0.1455], ["O", "4e", 0.4102, 0.0087, 0.0916], ["O", "4e", 0.3975, 0.5034, 0.1114], ["O", "4e", 0.4126, 0.7292, 0.2793], ["O", "4e", 0.4218, 0.2377, 0.4291]], "relaxed_in": "r²SCAN", "starting_structure": "a calculated one from the Materials Project"}, "values": {"band_gap_eV": null}, "ground_state": {"method": "r²SCAN", "program": "dft", "energy_above_hull_meV_per_atom": 32, "band_gap_eV": 0.0, "magnetic_order": "none", "kind_of_order_is_decided_in_this_method": false}, "notes_on_the_results": {"notes": ["HSE06 gave no result. The run of HSE06 didn't finish.", "The remaining notes are on the crystal's structure and ground state.", "The magnetic order is undecided, since the lowest states are too close to rank with confidence.", "The ground state's Fermi level lies about 0.3 eV above a gap of about 0.4 eV, with 2 electrons between them for every 58 atoms."]}, "run_times": {"this_property": ["HSE06 single point with band energies, unfinished, 2 runs (58 atoms, 20 k-points, bands at 11 k-points): 10 h each on 32 vCPUs (AMD EPYC).", "HSE06 single point (58 atoms, 20 k-points): 3.6 min on 32 vCPUs (AMD EPYC).", "Together these used 642 vCPU-hours."]}}